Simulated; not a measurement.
{"formula": "HgZn2Br6", "space_group": "C2/c", "property": "relaxed structure and formation energy", "method": {"name": "r²SCAN+rVV10", "program": "dft"}, "notes": ["The values with spin–orbit coupling rest on a further run, with no atom moved. All the others leave it out.", "The hull is built from a list of measured and predicted phases of these elements, in the same method. Most of those were relaxed by a learned potential and then loosely by DFT, which in a few left the potential's cell as it was.", "A label such as Br1 counts that element's sites, in the structure's order.", "The formation energy is relative to solid Hg, hcp Zn and solid Br₂.", "Our list of phases has no other structure of this formula, so none was compared.", "The gap of a halide in r²SCAN+rVV10 is typically 25 to 35% too narrow, by our tests.", "With spin–orbit coupling a gap in r²SCAN+rVV10 is usually too narrow, so it needn't be nearer the real one than the gap without."], "caution": "Some of these results are doubtful; see the notes after them.", "values": {"formation_energy_eV_per_atom": -0.831, "energy_above_hull_meV_per_atom": 24, "cohesive_energy_eV_per_atom": 2.28, "band_gap_eV": 2.44, "gap_is_direct": true, "least_direct_gap_eV": 2.44, "density_g_per_cm3": 5.05, "volume_Å3_per_atom": 29.61, "magnetic_order": "none", "formation_energy_with_spin_orbit_eV_per_atom": -0.828, "band_gap_with_spin_orbit_eV": 2.29, "least_direct_gap_with_spin_orbit_eV": 2.29, "dimensions_of_bonding": 3, "is_polar": false, "nearest_neighbours_Å": {"Zn–Br": 2.39, "Hg–Br": 2.62}, "neighbours": {"Hg": "4 Br (2 at 2.62 and 2 at 2.71 Å) [HgBr₄, with angles of 95, 106, 118 and 139°]", "Zn": "4 Br at 2.39 to 2.45 Å [ZnBr₄ tetrahedron, angles 105 to 120°]", "Br1": "1 Zn at 2.39 Å and 1 Hg at 2.71 Å (Zn–Br–Hg 116°)", "Br2": "1 Zn at 2.42 Å and 1 Hg at 2.62 Å (Zn–Br–Hg 103°)", "Br3": "2 Zn at 2.41 and 2.45 Å (106° apart)"}, "shortest_distances_of_other_pairs_Å": {"Zn–Zn": 3.88, "Hg–Zn": 3.94}, "lowest_mixture_of_other_formulas": [{"formula": "ZnBr2", "space_group": "I4_1/acd", "share_of_atoms": 0.667, "formation_energy_eV_per_atom": -1.011, "structure_is_from": "the Materials Project"}, {"formula": "HgBr2", "space_group": "Cmc2_1", "share_of_atoms": 0.333, "formation_energy_eV_per_atom": -0.542, "structure_is_from": "the Materials Project"}], "energy_above_that_mixture_meV_per_atom": 24}, "structure": {"cell": {"a": 13.959, "b": 12.55, "c": 6.594, "beta": 112.65}, "sites": [["Hg", "4e", 0, 0.1873, 0.25], ["Zn", "8f", 0.1985, 0.4187, 0.2967], ["Br", "8f", 0.1187, 0.0752, 0.6117], ["Br", "8f", 0.1279, 0.2612, 0.0791], ["Br", "8f", 0.1317, 0.4193, 0.5829]], "relaxed_in": "r²SCAN+rVV10", "before_relaxation": {"source": "a calculated one from the Alexandria database", "space_group": "C2/c", "cell": {"a": 14.3, "b": 14.482, "c": 6.736, "beta": 114.21}, "sites": [["Hg", "4e", 0, 0.2122, 0.25], ["Zn", "8f", 0.2154, 0.4225, 0.3347], ["Br", "8f", 0.1044, 0.0958, 0.5894], ["Br", "8f", 0.1254, 0.2917, 0.1012], ["Br", "8f", 0.1625, 0.4299, 0.6348]]}}, "notes_on_the_results": {"notes": ["DFT reaches this structure both by itself and after a learned potential has taken the relaxation's first steps. No distortion of lower symmetry was looked for, except any that an order of spins or orbitals brings, so the crystal may be unstable against one.", "The crystal's relaxation moved far from the starting structure.", "Through its 4 Br, Hg shares corners with 4 Zn. Through its 4 Br, Zn shares corners with 2 Hg and 2 Zn (Zn–Br–Zn 106°).", "No moments survive from a start with parallel spins.", "The band gap is direct, at Γ."], "on_the_method": {"known_error": "On compounds with a large volume per atom in our tests, it missed measured formation enthalpies by 0.06 eV per atom and volumes by 1.7% on average. Its competing phases and elements may have used any of our builds. Put on one zero, their energies agreed within 0.13 meV per atom in nine of ten, but about one magnetic run in fifty ended in another state."}}, "run_times": {"relaxation_and_ground_state": ["The learned potential PET-MAD, first guess at the structure, which DFT may not use (18 atoms): 11 s on 4 vCPUs (Intel Xeon).", "r²SCAN+rVV10 single point, 3 runs (18 atoms): from 6 s (18 k-points, spin-polarised) to 11 s (75 k-points) on 16 vCPUs, summing to 26 s.", "r²SCAN+rVV10 single point (18 atoms, 12 k-points): 15 s on 4 vCPUs (Intel Xeon).", "r²SCAN+rVV10 relaxation, 4 runs (18 atoms): from 7 s (18 k-points, 2 steps) to 19 s (12 k-points, 2 steps) on 16 vCPUs (Intel Xeon), summing to 55 s.", "r²SCAN+rVV10 single point with band energies (18 atoms, 18 k-points, bands at 67 k-points): 19 s on 16 vCPUs (Intel Xeon).", "r²SCAN+rVV10 single point with band energies (18 atoms, 18 k-points, bands at 5 k-points): 23 s on 4 vCPUs (Intel Xeon).", "r²SCAN+rVV10+SOC single point with band energies, 2 runs (18 atoms, 12 k-points): 11 s (with a search for the band edges over many further k-points) and 15 s (bands at 11 k-points) on 16 vCPUs (Intel Xeon).", "Together these used 37 vCPU-minutes."]}}